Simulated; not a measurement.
{"formula": "MgMnGa4Se8", "space_group": "C2", "property": "electric field gradients and quadrupole couplings", "method": {"name": "r²SCAN+rVV10", "program": "dft", "known_error": "In our tests on 74 crystals, none a known magnet or with a U, 83 quadrupole couplings lay typically 10% from the measured ones, but small ones can be far off, and in four salts with nearly degenerate d orbitals Fe's Mössbauer splittings were mostly 1.6 to 3 times too large."}, "notes": ["The gradients are for atoms at rest. Vzz is the tensor's principal value of largest size. A coupling is the size of eQVzz/h, for the isotope's tabulated quadrupole moment Q (Stone, IAEA, INDC(NDS)-0833, 2021). A site's number counts its element's sites in the structure's order.", "The gradients are those of the magnetic state, whose order, uneven filling of the orbitals or slight distortion can give a site a gradient or an asymmetry that the structure's symmetry forbids. Where it makes a site's atoms differ, the largest is given. An NQR line leaves out the hyperfine field of that order, which would split it.", "The remaining notes are on the crystal's structure and ground state.", "Without a U, the gap in r²SCAN+rVV10 of a compound with moments on an open d shell can be several times too narrow.", "r²SCAN+rVV10 can choose the wrong magnetic order, or give one to a crystal that really has none."], "values": {"sites": {"Mg": {"Vzz_1e21_V_per_m2": 0.35, "asymmetry": 0.12, "isotope": "25Mg", "quadrupole_coupling_size_MHz": 1.67, "highest_NQR_line_MHz": 0.5}, "Mn": {"Vzz_1e21_V_per_m2": 1.38, "asymmetry": 0.13, "isotope": "55Mn", "quadrupole_coupling_size_MHz": 11.0, "highest_NQR_line_MHz": 3.29}, "Ga1": {"Vzz_1e21_V_per_m2": 0.5, "asymmetry": 0.53, "Vzz_axis": "along c", "isotope": "69Ga", "quadrupole_coupling_size_MHz": 2.08, "highest_NQR_line_MHz": 1.09}, "Ga2": {"Vzz_1e21_V_per_m2": 0.5, "asymmetry": 0.69, "Vzz_axis": "along a", "isotope": "69Ga", "quadrupole_coupling_size_MHz": 2.07, "highest_NQR_line_MHz": 1.11}, "Ga3": {"Vzz_1e21_V_per_m2": 0.95, "asymmetry": 0.04, "isotope": "69Ga", "quadrupole_coupling_size_MHz": 3.91, "highest_NQR_line_MHz": 1.96}, "Se1": {"Vzz_1e21_V_per_m2": -21.0, "asymmetry": 0.75}, "Se2": {"Vzz_1e21_V_per_m2": -20.5, "asymmetry": 0.72}, "Se3": {"Vzz_1e21_V_per_m2": -21.1, "asymmetry": 0.77}, "Se4": {"Vzz_1e21_V_per_m2": -20.4, "asymmetry": 0.69}}}, "structure": {"cell": {"a": 8.037, "b": 10.772, "c": 8.038, "beta": 90}, "sites": [["Mg", "2a", 0, 0, 0], ["Mn", "2b", 0, 0.499, 0.5], ["Ga", "2a", 0, 0.4986, 0], ["Ga", "2b", 0, 1.0004, 0.5], ["Ga", "4c", 0.2504, 0.7496, 0.2517], ["Se", "4c", 0.0088, 0.1361, 0.2621], ["Se", "4c", 0.0072, 0.6333, 0.7592], ["Se", "4c", 0.2387, 0.3631, 0.0074], ["Se", "4c", 0.2401, 0.8657, 0.5088]], "relaxed_in": "r²SCAN+rVV10", "starting_structure": "a guess, made by putting other elements into another crystal's structure, and relaxing or resizing it with learned potentials"}, "ground_state": {"method": "r²SCAN+rVV10", "program": "dft", "energy_above_hull_meV_per_atom": 0, "magnetic_order": "antiferromagnetic"}, "notes_on_the_results": {"notes": ["By Löwdin's projections, Ga1's p orbital along the axis of Vzz holds 0.59 electrons, and the two across it 0.58 each on average; Ga2's p orbital along the axis of Vzz holds 0.59 electrons, and the two across it 0.58 each on average; Ga3's p orbital along the axis of Vzz holds 0.59 electrons, and the two across it 0.58 each on average. These counts move charge from anions to cations, so they compare only between sites with like neighbours, and to about 0.03 electron. In our tests an imbalance of under 0.2 electron followed the gradient poorly."]}, "run_times": {"this_property": ["r²SCAN+rVV10 single point with electric field gradients (28 atoms, 64 k-points, spin-polarised): 4.5 min on 16 vCPUs (AMD EPYC).", "r²SCAN+rVV10 single point (28 atoms, 64 k-points, spin-polarised): 4.8 min on 16 vCPUs (AMD EPYC).", "Together these used 2.5 vCPU-hours."]}}